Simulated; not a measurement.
{"formula": "YCo2Ni", "space_group": "R-3m", "property": "Bader charges", "method": {"name": "r²SCAN, with Bader's analysis of the density", "program": "our DFT code", "known_error": "In our tests on over 100 crystals, our DFT code's and VASP's mean charges of an element differed by 0.01 e in the median, and by about 0.3 e at most, in perchlorates, where our DFT code's match a calculation with all the electrons."}, "notes": ["Sites are numbered by element in the order of the structure's list, and are given only where an element's atoms differ by 0.05 e or more.", "A Bader charge is not an oxidation state: in a salt it's usually smaller, and in an alloy it also counts how the atoms share the space.", "Our own script averages the atoms' charges, and gives any maximum of the density on a bond between two like atoms of a non-metal or metalloid to those atoms.", "Electrons between the atoms, as in an electride, count as an atom's unless the density has a maximum there.", "The remaining notes are on the crystal's structure and ground state.", "r²SCAN puts the magnetic metals Cr, Fe and Co too low in energy beside many of their compounds, so one that has been made can seem unstable, most of all where that element is among its competing phases.", "r²SCAN can give a metal moments that are too large, or that the real one lacks, and can choose the wrong order."], "structure": {"cell": {"a": 4.881, "c": 25.151}, "sites": [["Y", "3a", 0, 0, 0], ["Y", "6c", 0, 0, 0.1393], ["Co", "18h", 0.1667, 0.8333, 0.2531], ["Ni", "3b", 0, 0, 0.5], ["Ni", "6c", 0, 0, 0.3332]], "relaxed_in": "r²SCAN", "starting_structure": "a calculated one from the Open Quantum Materials Database"}, "values": {"mean_charges_e": {"Y": 1.55, "Co": -0.47, "Ni": -0.61}, "charges_of_unlike_sites_e": {"Y1": 1.68, "Y2": 1.48, "Ni1": -0.85, "Ni2": -0.49}, "mean_basin_volumes_Å3": {"Y": 14.3, "Co": 14.5, "Ni": 14.2}}, "ground_state": {"method": "r²SCAN", "program": "our DFT code", "energy_above_hull_meV_per_atom": 32, "magnetic_order": "antiferromagnetic"}, "run_times": {"this_property": ["Our DFT code, r²SCAN single point with Bader charges (12 atoms, 500 k-points, spin-polarised): 56 s on 16 vCPUs (AMD EPYC)."]}}